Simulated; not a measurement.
{"series": "A molecule breaks one of a surface atom's bonds (the etchant: Cl₂; the proton's relay: none; the atom's end groups: F₂; the atom's bonds to the solid: 2; the kind of bond: one to the solid)", "what_changes": "the surface and its site", "about": "These values are gathered from the members' own records, and the series may have further members that aren't given here. A pair of members is compared in the methods that have both. The methods disagree on it if two put it in opposite orders, each by more than any stated margin, and it's otherwise too close to tell if one is within that margin. Signs are counted likewise. A percentage is null where the mean size is within the margin. Agreement between methods doesn't show that they're right.", "quantities": [{"quantity": "the adsorption energy, in eV", "methods_and_checks": ["Plane-wave PAW DFT on slabs in VASP 6.6.1, with no zero-point terms. A learned potential proposed the structures, r²SCAN+rVV10 converged them, and any other method is a single point on those. Where 17 saddles from the same search were set against experiments, mostly for small molecules on silicon and metals, r²SCAN+rVV10's energy from the gas was off by 0.38 eV on average (70% of their mean size), and too low in 16. Against seven measured activation energies of eliminations from silanes, halodisilanes and germanes in the gas, r²SCAN+rVV10 with zero-point terms was off by 0.18 eV on average (8%), and missed our mark on the changes between like reactions (0.28 eV off, or about 100% of their mean size). On those molecules ωB97M-V (7%) and CCSD(T) (5%) met our marks. The highest step of one atom's removal didn't predict the measured activation energies of eight whole etches of Si and SiO₂, and missed our mark. Three of those, all by halogens or their atoms, had a stage for which no path to a stable product was found, and the other five were off by 0.8 eV on average (about 80%). These checks, and any counts of repeated searches, are from calculations in our DFT code, another code. The quickest 26 of 28 steps that were searched afresh in both codes had the same sort of outcome, though in one a search found only a part of the path. Their r²SCAN+rVV10 barriers and other energies differed by a mean 0.018 eV (under 2%), and by at most 0.05 eV but for two reaction energies (0.13 and 0.28 eV), whose searches probably found different products. The other 2 weren't compared. RPBE has no dispersion term, so can put a state that dispersion binds, as it does a large adsorbed molecule, far too high. The methods' agreement is therefore also counted without it. A value “on a cluster” is a hybrid's on the slab, corrected to the named method on a cluster that is cut from it, and so isn't independent of that hybrid's."], "members": [{"member": "amorphous SiO₂ with 4.1 OH per nm²; site 2; (*O)₂SiF₂; bond to *O (a back bond)", "note": "Its own record lists a doubt.", "r²SCAN+rVV10": -0.4, "CCSD(T) on a cluster": -0.4, "HSE06-D3(BJ)": -0.41, "rev-vdW-DF2": -0.38, "RPBE": 0.17, "ωB97M-V on a cluster": -0.4}, {"member": "α-quartz SiO₂(0001) with 9.7 geminal silanols per nm²; site 1; (*O)₂SiF₂; bond to *O (a back bond)", "note": "Its own record lists a doubt. In its product one of the etchant's halogens bridges two atoms.", "r²SCAN+rVV10": -0.37, "CCSD(T) on a cluster": -0.32, "HSE06-D3(BJ)": -0.33, "rev-vdW-DF2": -0.32, "RPBE": 0.06, "ωB97M-V on a cluster": -0.32}], "agreement": {"margin": 0.03, "all methods but CCSD(T) on a cluster and RPBE and ωB97M-V on a cluster": {"on_each_member's_sign": {"agree": 2, "disagree": 0}, "on_each_pair's_order": {"agree": 0, "disagree": 0, "too_close_to_tell": 1}}, "all methods": {"on_each_member's_sign": {"agree": 0, "disagree": 2}, "on_each_pair's_order": {"agree": 0, "disagree": 1}}, "HSE06-D3(BJ) against r²SCAN+rVV10": {"on_each_member's_sign": {"agree": 2, "disagree": 0}, "on_each_pair's_order": {"agree": 0, "disagree": 0, "too_close_to_tell": 1}, "mean_difference": 0.015, "mean_absolute_difference_as_percent_of_the_mean_size": 6.5, "mean_absolute_difference_in_changes_between_members_as_percent_of_their_mean_size": 166.7}, "rev-vdW-DF2 against r²SCAN+rVV10": {"on_each_member's_sign": {"agree": 2, "disagree": 0}, "on_each_pair's_order": {"agree": 0, "disagree": 0, "too_close_to_tell": 1}, "mean_difference": 0.035, "mean_absolute_difference_as_percent_of_the_mean_size": 9.1, "mean_absolute_difference_in_changes_between_members_as_percent_of_their_mean_size": 100.0}, "CCSD(T) on a cluster against r²SCAN+rVV10": {"on_each_member's_sign": {"agree": 2, "disagree": 0}, "on_each_pair's_order": {"agree": 0, "disagree": 0, "too_close_to_tell": 1}, "mean_difference": 0.025, "mean_absolute_difference_as_percent_of_the_mean_size": 6.5, "mean_absolute_difference_in_changes_between_members_as_percent_of_their_mean_size": 166.7}, "RPBE against r²SCAN+rVV10": {"on_each_member's_sign": {"agree": 0, "disagree": 2}, "on_each_pair's_order": {"agree": 0, "disagree": 0, "too_close_to_tell": 1}, "mean_difference": 0.5, "mean_absolute_difference_as_percent_of_the_mean_size": 129.9, "mean_absolute_difference_in_changes_between_members_as_percent_of_their_mean_size": 466.7}, "ωB97M-V on a cluster against r²SCAN+rVV10": {"on_each_member's_sign": {"agree": 2, "disagree": 0}, "on_each_pair's_order": {"agree": 0, "disagree": 0, "too_close_to_tell": 1}, "mean_difference": 0.025, "mean_absolute_difference_as_percent_of_the_mean_size": 6.5, "mean_absolute_difference_in_changes_between_members_as_percent_of_their_mean_size": 166.7}}}, {"quantity": "the reaction energy, in eV", "methods_and_checks": ["Plane-wave PAW DFT on slabs in VASP 6.6.1, with no zero-point terms. A learned potential proposed the structures, r²SCAN+rVV10 converged them, and any other method is a single point on those. Where 17 saddles from the same search were set against experiments, mostly for small molecules on silicon and metals, r²SCAN+rVV10's energy from the gas was off by 0.38 eV on average (70% of their mean size), and too low in 16. Against seven measured activation energies of eliminations from silanes, halodisilanes and germanes in the gas, r²SCAN+rVV10 with zero-point terms was off by 0.18 eV on average (8%), and missed our mark on the changes between like reactions (0.28 eV off, or about 100% of their mean size). On those molecules ωB97M-V (7%) and CCSD(T) (5%) met our marks. The highest step of one atom's removal didn't predict the measured activation energies of eight whole etches of Si and SiO₂, and missed our mark. Three of those, all by halogens or their atoms, had a stage for which no path to a stable product was found, and the other five were off by 0.8 eV on average (about 80%). These checks, and any counts of repeated searches, are from calculations in our DFT code, another code. The quickest 26 of 28 steps that were searched afresh in both codes had the same sort of outcome, though in one a search found only a part of the path. Their r²SCAN+rVV10 barriers and other energies differed by a mean 0.018 eV (under 2%), and by at most 0.05 eV but for two reaction energies (0.13 and 0.28 eV), whose searches probably found different products. The other 2 weren't compared. RPBE has no dispersion term, so can put a state that dispersion binds, as it does a large adsorbed molecule, far too high. The methods' agreement is therefore also counted without it. A value “on a cluster” is a hybrid's on the slab, corrected to the named method on a cluster that is cut from it, and so isn't independent of that hybrid's."], "members": [{"member": "amorphous SiO₂ with 4.1 OH per nm²; site 2; (*O)₂SiF₂; bond to *O (a back bond)", "note": "Its own record lists a doubt. It's to the lowest product found. The path's own is +1.30 eV in r²SCAN+rVV10.", "r²SCAN+rVV10": 1.19, "HSE06-D3(BJ)": 1.19, "rev-vdW-DF2": 1.16, "RPBE": 1.69}, {"member": "α-quartz SiO₂(0001) with 9.7 geminal silanols per nm²; site 1; (*O)₂SiF₂; bond to *O (a back bond)", "note": "Its own record lists a doubt. It's to the lowest product found. The path's own is +1.98 eV in r²SCAN+rVV10. ", "r²SCAN+rVV10": 1.76, "HSE06-D3(BJ)": 1.92, "rev-vdW-DF2": 1.86, "RPBE": 2.86}], "agreement": {"margin": 0.03, "all methods but RPBE": {"on_each_member's_sign": {"agree": 2, "disagree": 0}, "on_each_pair's_order": {"agree": 1, "disagree": 0}}, "all methods": {"on_each_member's_sign": {"agree": 2, "disagree": 0}, "on_each_pair's_order": {"agree": 1, "disagree": 0}}, "HSE06-D3(BJ) against r²SCAN+rVV10": {"on_each_member's_sign": {"agree": 2, "disagree": 0}, "on_each_pair's_order": {"agree": 1, "disagree": 0}, "mean_difference": 0.08, "mean_absolute_difference_as_percent_of_the_mean_size": 5.4, "mean_absolute_difference_in_changes_between_members_as_percent_of_their_mean_size": 28.1}, "rev-vdW-DF2 against r²SCAN+rVV10": {"on_each_member's_sign": {"agree": 2, "disagree": 0}, "on_each_pair's_order": {"agree": 1, "disagree": 0}, "mean_difference": 0.035, "mean_absolute_difference_as_percent_of_the_mean_size": 4.4, "mean_absolute_difference_in_changes_between_members_as_percent_of_their_mean_size": 22.8}, "RPBE against r²SCAN+rVV10": {"on_each_member's_sign": {"agree": 2, "disagree": 0}, "on_each_pair's_order": {"agree": 1, "disagree": 0}, "mean_difference": 0.8, "mean_absolute_difference_as_percent_of_the_mean_size": 54.2, "mean_absolute_difference_in_changes_between_members_as_percent_of_their_mean_size": 105.3}}}]}